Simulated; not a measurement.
{"material": "amorphous Hf₇₃Ta₂₇ oxide", "family": "amorphous high-κ oxides", "design": {"base": "Hf", "second": "Ta", "second_percent": 27, "third": null, "third_percent": 0, "fourth": null, "fourth_percent": 0, "nitrogen": 0}, "nominal_atomic_percent": {"Hf": 23.29, "O": 68.1, "Ta": 8.61}, "method": "One cell of this glass, which learned potentials quenched from the melt and DFT then relaxed. One cell's values scatter about the glass's. Springs kept the hot anions from pairing. So fast a quench leaves more disorder than a real glass has, and the composition may really crystallise or unmix. VASP then calculated the cells in r²SCAN+rVV10 at one k-point, without spin. A cell counts as relaxed if no force is over 0.15 eV/Å. A learned potential proposes how the ions follow a strain or a field, and directions in which it slides are pinned. That can leave one cell's modulus a fifth too high. The moduli are Voigt's averages, an upper bound. Neighbours are counted within 1.32 times the cation's usual distance to its three nearest anions, and their means are over the cations. The mean bond length averages each kind of bond's median. The formation energy is from the elements' crystals and molecules, whose runs had their own cutoff and k-meshes, with no correction. The electrons' responses are plain r²SCAN's. The spectrum is of independent electrons on a finer mesh, with the empty bands raised by HSE06's shift. Tauc's line is fitted where α is 30,000 to 200,000 per cm, and no gap is given where it ends well below the cells' lowest transitions. The index is at 633 nm, from ε∞ in a finite field, with that spectrum's dispersion.", "check_against_measurements": {"summary": "Against measurements on dense films and bulk glasses of oxides and oxynitrides, this method's mean error, and its root-mean-square error in a change, were: density 1% low and 5% (45 cases); Young's modulus 18% low and 21% (29 cases); index 1% high and 3% (34 cases); dielectric constant κ 3% low and 37% (76 cases); Tauc gap 13% low and 23% (31 cases, and 1 with no value). Over amorphous materials of all sorts, they were 1% high and 2% for 50 bond lengths, and 1% high and 13% for 53 coordination numbers. No formation energy or thermal conductivity was compared.", "properties": {"density": {"bar": "met", "least_change_taken_as_resolved": "12%"}, "Young's modulus": {"bar": "missed, with an error in a change of 21% (23% among films), against a bar of 11% and 64% for predicting no change", "least_change_taken_as_resolved": "26%"}, "refractive index": {"bar": "missed, with an error in a change of 4.1% among films, against a bar of 3.5% and 19% for predicting no change", "least_change_taken_as_resolved": "7%"}, "dielectric constant κ": {"bar": "missed, with an error in a change of 37% (45% among films), against a bar of 15% and 90% for predicting no change", "least_change_taken_as_resolved": "57%"}, "Tauc gap": {"bar": "missed, with an error in a change of 23%, against a bar of 9% and 39% for predicting no change", "least_change_taken_as_resolved": "26%"}, "mean bond length": {"bar": "missed, with an error in a change of 2.7% among films, against a bar of 2% and 22% for predicting no change", "least_change_taken_as_resolved": "4%"}, "mean coordination number": {"bar": "missed, with an error in a change of 13% (15% among films), against a bar of 10% and 69% for predicting no change", "least_change_taken_as_resolved": "17%"}}}, "atoms_in_the_cell": {"Hf": 23, "O": 66, "Ta": 8}, "density_g_per_cm3": 8.749, "youngs_modulus_gpa": 123.985, "mean_coordination": 6.129, "mean_bond_length_angstrom": 2.062, "formation_energy_ev_per_atom": -3.52, "bulk_modulus_gpa": 106.243, "shear_modulus_gpa": 47.486, "failures": [], "structure_from_the_learned_potential": {"cubic_cell_side_angstrom": 10.814, "positions_angstrom": {"Hf": [[6.717, 10.208, 3.06], [2.132, 0.485, 0.246], [3.945, 8.453, 0.794], [9.237, 0.607, 0.879], [6.525, 5.126, 10.614], [9.756, 6.347, 1.478], [5.988, 2.7, 4.93], [7.995, 8.424, 10.286], [2.184, 5.918, 1.971], [9.48, 5.18, 9.041], [5.183, 10.408, 6.555], [10.472, 2.177, 8.334], [0.59, 4.35, 4.41], [0.26, 7.746, 5.019], [2.652, 2.636, 6.728], [2.007, 10.081, 6.749], [8.316, 3.378, 2.858], [0.295, 3.213, 0.38], [0.697, 8.81, 1.506], [4.508, 7.389, 7.94], [3.141, 9.647, 3.679], [3.326, 4.885, 9.807], [7.057, 2.343, 8.149]], "O": [[5.984, 1.832, 9.953], [8.554, 10.468, 2.47], [1.891, 4.457, 6.013], [2.023, 4.438, 0.434], [7.491, 6.487, 5.294], [8.446, 6.149, 7.455], [9.483, 3.577, 4.597], [10.232, 5.85, 5.342], [4.024, 10.394, 10.591], [7.848, 10.479, 10.501], [2.051, 8.85, 10.636], [6.281, 10.464, 4.932], [9.338, 8.563, 5.729], [5.257, 6.011, 9.248], [4.785, 9.332, 2.439], [10.608, 7.784, 3.056], [4.861, 2.842, 2.973], [7.614, 4.057, 9.235], [1.376, 2.029, 1.739], [3.574, 0.793, 3.883], [9.498, 8.308, 0.767], [3.648, 6.476, 0.624], [8.679, 1.422, 7.816], [0.276, 4.923, 2.493], [9.73, 4.741, 0.282], [3.755, 9.304, 5.551], [0.811, 6.845, 0.832], [0.28, 3.965, 9.165], [3.623, 1.757, 1.058], [2.577, 7.971, 2.398], [4.085, 6.237, 6.465], [9.567, 3.938, 7.276], [8.43, 5.579, 2.776], [2.722, 6.628, 8.871], [8.116, 6.422, 10.369], [6.228, 6.21, 1.512], [4.144, 3.517, 5.419], [4.814, 3.975, 0.078], [2.727, 4.275, 3.225], [7.042, 3.562, 1.231], [1.308, 7.919, 6.853], [1.307, 1.788, 9.872], [7.25, 1.854, 3.603], [2.024, 10.333, 2.081], [9.646, 1.989, 10.203], [1.519, 2.443, 4.457], [1.872, 6.318, 4.281], [0.118, 10.541, 0.519], [4.789, 6.082, 3.86], [6.12, 0.647, 1.397], [0.895, 9.833, 8.445], [3.459, 0.732, 6.806], [6.06, 10.54, 8.401], [5.932, 8.661, 10.623], [3.237, 3.538, 8.356], [6.949, 4.374, 4.23], [7.034, 8.18, 3.263], [10.626, 6.949, 9.063], [7.063, 3.69, 6.543], [1.027, 1.431, 7.046], [6.074, 8.345, 6.926], [9.662, 2.355, 1.858], [5.857, 1.597, 6.633], [3.437, 9.054, 8.061], [1.311, 9.566, 4.833], [8.374, 8.612, 8.395]], "Ta": [[5.878, 10.725, 10.215], [7.954, 7.851, 6.72], [3.443, 5.334, 5.002], [6.655, 6.38, 3.319], [8.507, 4.807, 5.833], [1.304, 7.997, 8.796], [2.768, 2.274, 3.017], [5.407, 2.448, 1.193]]}}, "structure_relaxed_by_dft": {"cubic_cell_side_angstrom": 10.785, "positions_angstrom": {"Hf": [[6.723, 10.195, 3.066], [2.121, 0.477, 0.247], [3.952, 8.428, 0.796], [9.213, 0.605, 0.877], [6.506, 5.11, 10.575], [9.723, 6.334, 1.47], [5.952, 2.707, 4.912], [7.996, 8.403, 10.238], [2.19, 5.898, 1.958], [9.446, 5.166, 9.005], [5.169, 10.369, 6.537], [10.433, 2.158, 8.316], [0.579, 4.334, 4.398], [0.255, 7.732, 5.003], [2.638, 2.618, 6.695], [1.972, 10.077, 6.733], [8.293, 3.364, 2.853], [0.3, 3.212, 0.387], [0.692, 8.79, 1.521], [4.484, 7.377, 7.934], [3.151, 9.605, 3.675], [3.315, 4.871, 9.767], [7.008, 2.324, 8.121]], "O": [[5.961, 1.837, 9.942], [8.56, 10.418, 2.47], [1.867, 4.449, 6.007], [2.021, 4.423, 0.433], [7.449, 6.474, 5.281], [8.428, 6.152, 7.42], [9.447, 3.563, 4.583], [10.205, 5.836, 5.315], [4.017, 10.358, 10.578], [7.836, 10.442, 10.464], [2.045, 8.824, 10.618], [6.328, 10.351, 4.958], [9.31, 8.557, 5.685], [5.232, 5.975, 9.213], [4.8, 9.304, 2.442], [10.572, 7.742, 3.045], [4.835, 2.862, 2.965], [7.591, 4.037, 9.199], [1.37, 2.02, 1.741], [3.612, 0.783, 3.886], [9.483, 8.293, 0.762], [3.643, 6.452, 0.609], [8.636, 1.418, 7.788], [0.272, 4.905, 2.477], [9.702, 4.729, 0.271], [3.732, 9.265, 5.554], [0.814, 6.828, 0.84], [0.282, 3.951, 9.132], [3.614, 1.743, 1.066], [2.585, 7.949, 2.387], [4.072, 6.232, 6.45], [9.538, 3.931, 7.252], [8.414, 5.544, 2.775], [2.701, 6.605, 8.84], [8.093, 6.403, 10.328], [6.215, 6.205, 1.493], [4.121, 3.513, 5.403], [4.793, 3.961, 0.075], [2.697, 4.255, 3.229], [7.03, 3.555, 1.221], [1.282, 7.918, 6.837], [1.3, 1.786, 9.843], [7.205, 1.827, 3.584], [2.041, 10.309, 2.088], [9.613, 1.98, 10.181], [1.526, 2.417, 4.47], [1.86, 6.309, 4.27], [0.129, 10.521, 0.529], [4.767, 6.071, 3.835], [6.121, 0.642, 1.382], [0.884, 9.833, 8.444], [3.444, 0.728, 6.781], [6.053, 10.557, 8.372], [5.925, 8.627, 10.573], [3.261, 3.518, 8.317], [6.917, 4.365, 4.209], [7.037, 8.158, 3.242], [10.591, 6.932, 9.055], [7.033, 3.675, 6.522], [1.015, 1.414, 7.017], [6.039, 8.334, 6.942], [9.637, 2.345, 1.858], [5.828, 1.584, 6.585], [3.405, 9.039, 8.066], [1.309, 9.542, 4.802], [8.375, 8.609, 8.351]], "Ta": [[5.867, 10.689, 10.195], [7.923, 7.857, 6.683], [3.417, 5.327, 4.994], [6.636, 6.359, 3.308], [8.475, 4.8, 5.819], [1.302, 7.991, 8.789], [2.772, 2.259, 3.017], [5.394, 2.451, 1.184]]}}, "run_times": ["melt and quench on the learned potential PET-MAD-S 1.6 (with VASP's single points, to correct its pressure), 5 runs (97 atoms): 5,917 to 6,650 s each on 4 vCPUs (AMD EPYC).", "r²SCAN+rVV10 relaxation in VASP, 6 runs (97 to 104 atoms): 406 to 1,076 s each on 16 vCPUs (AMD EPYC).", "r²SCAN response to a field in VASP, 4 runs (97 to 104 atoms): 1,819 to 2,866 s each on 16 vCPUs (AMD EPYC).", "r²SCAN+rVV10 force constants in VASP, 4 runs (97 to 104 atoms): 488 to 870 s each on 16 vCPUs (AMD EPYC, Intel Xeon).", "r²SCAN+rVV10 elastic constants in VASP, 6 runs (97 to 104 atoms): 968 to 1,805 s each on 16 vCPUs (AMD EPYC).", "HSE06 levels in VASP, 4 runs (97 to 104 atoms): 205 to 533 s each on 16 vCPUs (AMD EPYC).", "r²SCAN optical spectrum in VASP, 4 runs (97 to 104 atoms): 461 to 1,309 s each on 16 vCPUs (AMD EPYC, Intel Xeon).", "melt and quench on the learned potential PET-MAD-S 1.6 (104 atoms): 5,096 s on 4 vCPUs (Intel Xeon)."]}